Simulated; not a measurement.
{"formula": "Pd4Ag3Al", "space_group": "I4/mmm", "property": "relaxed structure and formation energy", "method": {"name": "r²SCAN", "program": "dft", "known_error": "On alloys and other crystals with few anions or none in our tests, it missed measured formation enthalpies by 0.05 eV per atom and volumes by 1.5% on average. Its competing phases and elements may have used any of our builds. Put on one zero, their energies agreed within 0.13 meV per atom in nine of ten, but about one magnetic run in fifty ended in another state."}, "notes": ["A learned potential took the relaxation's first steps, and DFT finished it. No distortion of lower symmetry was looked for, except any that an order of spins or orbitals brings, so the crystal may be unstable against one.", "The hull is built from a list of measured and predicted phases of these elements, in the same method. Most of those were relaxed by a learned potential and then loosely by DFT, which in a few left the potential's cell as it was.", "In our tests the cohesive energies of 22 transition metals missed by 0.4 eV per atom on average, and a compound carries its elements' errors in proportion.", "The states at the Fermi level are averaged over about 0.1 eV.", "A label such as Ag1 counts that element's sites, in the structure's order.", "The formation energy is relative to fcc Pd (ferromagnetic in r²SCAN, unlike the real metal; the moments lower that metal by about 10 meV per Pd atom), fcc Ag and fcc Al.", "Our list of phases has no other structure of this formula, so none was compared."], "structure": {"cell": {"a": 4.195, "c": 14.141}, "sites": [["Pd", "8g", 0, 0.5, 0.1167], ["Ag", "2a", 0, 0, 0], ["Ag", "4e", 0, 0, 0.2497], ["Al", "2b", 0, 0, 0.5]], "relaxed_in": "r²SCAN", "before_relaxation": {"source": "a guess, made by putting other elements into a known structure and scaling its cell", "space_group": "I4/mmm", "cell": {"a": 4.17, "c": 14.807}, "sites": [["Pd", "8g", 0, 0.5, 0.1182], ["Ag", "2a", 0, 0, 0], ["Ag", "4e", 0, 0, 0.2493], ["Al", "2b", 0, 0, 0.5]]}}, "values": {"formation_energy_eV_per_atom": -0.326, "energy_above_hull_meV_per_atom": 37, "cohesive_energy_eV_per_atom": 3.9, "band_gap_eV": 0.0, "states_at_fermi_level_per_eV_per_atom": 0.25, "unenhanced_sommerfeld_coefficient_mJ_per_K2_per_mol_of_atoms": 0.59, "density_g_per_cm3": 10.36, "volume_Å3_per_atom": 15.56, "magnetic_order": "none", "dimensions_of_bonding": 3, "is_polar": false, "nearest_neighbours_Å": {"Pd–Ag": 2.67, "Pd–Al": 2.67}, "neighbours": {"Pd": "6 Ag (2 at 2.67 and 4 at 2.82 Å), 2 Al at 2.67 Å and 4 Pd at 2.97 Å", "Ag1": "8 Pd at 2.67 Å and 4 Al at 2.97 Å [distorted cuboctahedron]", "Ag2": "8 Pd at 2.82 Å and 4 Ag at 2.97 Å [cuboctahedron]", "Al": "8 Pd at 2.67 Å and 4 Ag at 2.97 Å [distorted cuboctahedron]"}, "lowest_mixture_of_other_formulas": [{"formula": "PdAg3", "space_group": "P4/mmm", "share_of_atoms": 0.5, "formation_energy_eV_per_atom": -0.075, "structure_is_by_analogy": true}, {"formula": "Pd13Al5", "space_group": "C2/m", "share_of_atoms": 0.375, "formation_energy_eV_per_atom": -0.714, "structure_is_by_analogy": true}, {"formula": "Pd5Al", "space_group": "Pnma", "share_of_atoms": 0.125, "formation_energy_eV_per_atom": -0.463, "structure_is_from": "the Materials Project"}], "energy_above_that_mixture_meV_per_atom": 37}, "notes_on_the_results": {"notes": ["No lower state came from starting with parallel spins.", "Its electrons could fill whole bands, but these overlap the next by at least 1.22 eV."]}, "run_times": {"relaxation_and_ground_state": ["The learned potential PET-MAD, first guess at the structure, which DFT may not use (8 atoms): 16 s on 4 vCPUs (AMD EPYC).", "r²SCAN single point, 5 runs (8 atoms): from 7 s (243 k-points, light settings) to 19 s (800 k-points) on 4 vCPUs (AMD EPYC), summing to 61 s.", "r²SCAN relaxation (8 atoms, 400 k-points, 7 steps): 23 s on 4 vCPUs (AMD EPYC).", "r²SCAN single point with band energies (8 atoms, 400 k-points, bands at 172 k-points): 34 s on 4 vCPUs (AMD EPYC).", "Together these used 8.9 vCPU-minutes."]}}